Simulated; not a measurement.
{"formula": "KLi6ZrO6", "space_group": "R-3m", "property": "plasma frequency and Fermi velocity", "method": {"name": "r²SCAN", "program": "The DFT code and BoltzTraP2 26.3.1", "known_error": "In our tests on 28 metals, its plasma frequencies missed the measured ones by 13% in the median and were mostly too high, most of all in the magnets Fe and FeSn, at 1.7 and 2.6 times the measured."}, "notes": ["BoltzTraP2 interpolated the bands from 462 irreducible k-points. The sums over the Fermi surface are at 300 K, without spin–orbit coupling. The plasma frequency is Drude's, unscreened. All electrons are taken to have one mean free path λ, which isn't calculated. Correlations that make electrons heavier are left out.", "These are the figures of the magnetic order that is given, and can change much with that order."], "caution": "The crystal's structure or ground state is in some doubt; see the notes after the results.", "values": {"plasma_frequency_eV": 1.57, "rms_fermi_velocity_1e5_m_per_s": 1.52, "resistivity_times_mean_free_path_1e-16_ohm_m2": 31.9, "lowest_plasma_frequency_eV": 1.44, "highest_plasma_frequency_eV": 1.82, "resistivity_times_mean_free_path_along_best_axis_1e-16_ohm_m2": 24.5, "resistivity_times_mean_free_path_along_worst_axis_1e-16_ohm_m2": 37.5, "spin_polarisation_of_current_percent": -100}, "structure": {"cell": {"a": 8.342, "c": 7.274}, "sites": [["K", "3a", 0, 0, 0], ["Li", "18g", 0.3453, 0, 0.5], ["Zr", "3b", 0, 0, 0.5], ["O", "18h", 0.1245, 0.8755, 0.653]], "relaxed_in": "r²SCAN", "starting_structure": "a calculated one from the Open Quantum Materials Database"}, "ground_state": {"method": "r²SCAN", "program": "dft", "energy_above_hull_meV_per_atom": 50, "magnetic_order": "ferromagnetic"}, "notes_on_the_results": {"notes": ["The plasma frequency is 1.44 eV in the ab plane and 1.82 along c, with a root mean square of 1.57.", "The resistivity times λ is 37.5 × 10⁻¹⁶ Ω m² in the ab plane and 24.5 along c, with a harmonic mean of 31.9.", "The mean plasma frequency is 0.02 eV for the majority spin and 1.57 eV for the minority spin, which add in squares. In these sums the two spins have 0.00 and 0.43 states per eV and atom. With one relaxation time, the current's spin polarisation is 100%, in favour of the minority spin.", "The remaining notes are on the crystal's structure and ground state.", "DFT often gives a metal weak moments that the real one lacks, so this one's may not be real.", "The ground state's Fermi level lies about 0.3 eV below a gap of about 5.1 eV, with 1 hole between them for every 14 atoms. The crystal's carriers and moments are those of holes in its anions' p bands. A functional without exact exchange spreads such holes too far, and so can a hybrid on the same symmetric structure. A real crystal would probably trap them, on single anions or in bonds between two, and not be a magnetic metal."]}, "run_times": {"this_property": ["r²SCAN single point with band energies, 5 runs (14 atoms, 9×9×9 k-mesh, spin-polarised): from 9 s (bands at 462 k-points) to 27 s (bands at 320 k-points) on 16 vCPUs, summing to 1.7 min.", "BoltzTraP2, band interpolation and Boltzmann transport, 3 runs (14 atoms, 10 bands): from 6 s (462 irreducible k-points) to 9 s (170 irreducible k-points) on 4 vCPUs (Intel Xeon), summing to 23 s.", "Together these used 29 vCPU-minutes."]}}